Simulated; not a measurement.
{"formula": "WMo3Se8", "space_group": "P-6m2", "property": "relaxed structure and formation energy", "method": {"name": "r²SCAN+rVV10", "program": "dft", "known_error": "On layered crystals in our tests, it missed measured formation enthalpies by 0.08 eV per atom and volumes by 1.9% on average. Its competing phases and elements may have used one too. Put on one zero, their energies agreed within 0.13 meV per atom in nine of ten, but about one magnetic run in fifty ended in another state."}, "notes": ["A learned potential took the relaxation's first steps, and DFT finished it. No distortion of lower symmetry was looked for, except any that an order of spins or orbitals brings, so the crystal may be unstable against one.", "The values with spin–orbit coupling rest on a further run, with no atom moved. All the others leave it out.", "The hull is built from a list of measured and predicted phases of these elements, in the same method. Most of those were relaxed by a learned potential and then loosely by DFT, which in a few left the potential's cell as it was.", "In our tests the cohesive energies of 22 transition metals missed by 0.4 eV per atom on average, and a compound carries its elements' errors in proportion.", "A label such as Mo1 counts that element's sites, in the structure's order.", "The formation energy is relative to bcc W, bcc Mo and trigonal Se."], "caution": "Some of these results are doubtful; see the notes after them.", "values": {"formation_energy_eV_per_atom": -0.72, "energy_above_hull_meV_per_atom": 0, "cohesive_energy_eV_per_atom": 4.72, "band_gap_eV": 0.98, "gap_is_direct": false, "least_direct_gap_eV": 1.37, "density_g_per_cm3": 7.39, "volume_Å3_per_atom": 20.65, "magnetic_order": "none", "formation_energy_with_spin_orbit_eV_per_atom": -0.712, "band_gap_with_spin_orbit_eV": 0.94, "least_direct_gap_with_spin_orbit_eV": 1.13, "dimensions_of_bonding": 2, "is_polar": false, "nearest_neighbours_Å": {"Mo–Se": 2.53, "W–Se": 2.53}, "neighbours": {"W": "6 Se at 2.53 Å and 6 W at 3.30 Å [WSe₆ trigonal prism]", "Mo1 and Mo2": "6 Se at 2.53 Å and 6 Mo at 3.30 Å [MoSe₆ trigonal prism]", "Se1, Se2 and Se4": "3 Mo at 2.53 Å", "Se3": "3 W at 2.53 Å"}, "lowest_mixture_of_other_formulas": [{"formula": "MoSe2", "space_group": "R3m", "share_of_atoms": 0.625, "formation_energy_eV_per_atom": -0.754, "structure_is_from": "the Materials Project"}, {"formula": "W2MoSe6", "space_group": "Cmcm", "share_of_atoms": 0.375, "formation_energy_eV_per_atom": -0.663, "structure_is_from": "our own calculations"}], "energy_above_that_mixture_meV_per_atom": 0}, "structure": {"cell": {"a": 3.304, "c": 26.215}, "sites": [["W", "1a", 0, 0, 0], ["Mo", "1b", 0, 0, 0.5], ["Mo", "2h", "1/3", "2/3", 0.2502], ["Se", "2g", 0, 0, 0.187], ["Se", "2g", 0, 0, 0.3135], ["Se", "2h", "1/3", "2/3", 0.0635], ["Se", "2h", "1/3", "2/3", 0.4368]], "relaxed_in": "r²SCAN+rVV10", "before_relaxation": {"source": "an ordered model of a disordered alloy, made by putting other elements into a structure from the Materials Project or the Crystallography Open Database and relaxing it with the learned potential PET-OMat", "space_group": "P-6m2", "cell": {"a": 3.321, "c": 29.36}, "sites": [["W", "1a", 0, 0, 0], ["Mo", "1b", 0, 0, 0.5], ["Mo", "2h", "1/3", "2/3", 0.2511], ["Se", "2g", 0, 0, 0.1942], ["Se", "2g", 0, 0, 0.308], ["Se", "2h", "1/3", "2/3", 0.0572], ["Se", "2h", "1/3", "2/3", 0.4431]]}}, "notes_on_the_results": {"notes": ["Through its 6 Se, W shares edges with 6 W. Through its 6 Se, each Mo shares edges with 6 Mo.", "The strongest bonds, judged by their lengths, form layers, and the shortest contact between those is Se–Se at 3.75 Å.", "Another structure of this formula, one from the Materials Project in space group P3m1, lies 19 meV per atom above the crystal.", "No moments survive from a start with parallel spins.", "The band gap is indirect, from Γ to a point near k = (0.18, 0.18, 0). The least direct gap lies at K. Here k is in the reciprocal axes of the conventional cell.", "At its size, the gap in r²SCAN+rVV10 is typically 20 to 40% too narrow, by our tests, and can be under half the real one."]}, "run_times": {"relaxation_and_ground_state": ["The learned potential PET-MAD, first guess at the structure, which DFT may not use (12 atoms): 15 s on 4 vCPUs (AMD EPYC).", "r²SCAN+rVV10 single point, 2 runs (12 atoms): 13 s (64 k-points) and 18 s (49 k-points, spin-polarised) on 4 vCPUs (AMD EPYC).", "r²SCAN+rVV10 relaxation, 2 runs (12 atoms, 49 k-points): 16 s (2 steps) and 31 s (7 steps) on 4 vCPUs (AMD EPYC).", "r²SCAN+rVV10 relaxation (12 atoms, 242 k-points, 2 steps): 14 s on 16 vCPUs (AMD EPYC).", "r²SCAN+rVV10 single point with band energies (12 atoms, 200 k-points, bands at 65 k-points): 15 s on 16 vCPUs (AMD EPYC).", "r²SCAN+rVV10 single point with band energies, 2 runs (12 atoms, 200 k-points): 26 s (bands at 8 k-points) and 31 s (bands at 20 k-points) on 4 vCPUs (AMD EPYC).", "r²SCAN+rVV10+SOC single point with band energies (12 atoms, 64 k-points, bands at 10 k-points): 19 s on 16 vCPUs (AMD EPYC).", "Together these used 23 vCPU-minutes."]}}